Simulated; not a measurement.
{"formula": "ScHfIn", "space_group": "I4mm", "property": "electric field gradients and quadrupole couplings", "method": {"name": "r²SCAN", "program": "dft", "known_error": "In our tests on 74 crystals, 83 quadrupole couplings of various elements lay typically 10% from the measured ones, and within 25% four times in five, though small ones can be far off."}, "notes": ["The gradients are for atoms at rest. Vzz is the tensor's principal value of largest size. A coupling is the size of eQVzz/h, for the isotope's tabulated quadrupole moment Q (Stone, IAEA, INDC(NDS)-0833, 2021).", "Spin–orbit coupling is left out, which can move the gradients at and beside Hf and In. In our tests it moved some heavy elements' by next to nothing, and Bi's in Bi₂Se₃ by over half."], "caution": "Some of these results are doubtful; see the notes after them.", "values": {"sites": {"Sc": {"Vzz_1e21_V_per_m2": 0.85, "asymmetry": 0.0, "isotope": "45Sc", "quadrupole_coupling_size_MHz": 4.53, "highest_NQR_line_MHz": 0.97}, "Hf": {"Vzz_1e21_V_per_m2": 14.9, "asymmetry": 0.0, "isotope": "177Hf", "quadrupole_coupling_size_MHz": 1214, "highest_NQR_line_MHz": 260}, "In": {"Vzz_1e21_V_per_m2": -8.16, "asymmetry": 0.0, "Vzz_axis": "along c", "isotope": "115In", "quadrupole_coupling_size_MHz": 152, "highest_NQR_line_MHz": 25.4}}}, "structure": {"cell": {"a": 3.299, "c": 12.367}, "sites": [["Sc", "2a", 0, 0, 0], ["Hf", "2a", 0, 0, 0.3337], ["In", "2a", 0, 0, 0.6672]], "relaxed_in": "r²SCAN", "starting_structure": "a calculated one from the Alexandria database"}, "ground_state": {"method": "r²SCAN", "program": "dft", "energy_above_hull_meV_per_atom": 72, "magnetic_order": "none"}, "notes_on_the_results": {"notes": ["By Löwdin's projections, In's p orbital along the axis of Vzz holds 0.97 electrons, and the two across it 0.77 each on average. These counts move charge from anions to cations, so they compare only between sites with like neighbours, and to about 0.03 electron. In our tests an imbalance of under 0.2 electron followed the gradient poorly.", "At Sc and Hf, a coarser mesh of k-points may change the gradient by up to a quarter, or by 0.04 × 10²¹ V/m² where it is small."]}, "run_times": {"this_property": ["r²SCAN single point with electric field gradients (3 atoms, 15,552 k-points): 23 s on 16 vCPUs (AMD EPYC).", "r²SCAN single point with electric field gradients (3 atoms, 6,561 k-points): 37 s on 4 vCPUs (Intel Xeon).", "r²SCAN single point (3 atoms, 3,087 k-points): 23 s on 4 vCPUs (Intel Xeon).", "Together these used 10 vCPU-minutes."]}}